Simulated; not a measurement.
{"formula": "CsRuAgH6", "space_group": "Cm", "property": "refractive index and optical absorption", "method": {"name": "r²SCAN by independent particles, moved to HSE06's gap, without excitons, local fields, phonons or spin–orbit coupling", "program": "dft", "known_error": "In our tests on 54 crystals with direct gaps over 1.2 eV, it missed the refractive index measured below the gap by 3% on average, while Abbe numbers were about a quarter too high, and absorption near the edge was often only half the measured."}, "notes": ["The onsets share the error of HSE06's gap. In our tests on 13 compounds of Ru, Rh or Os without moments, to which it gave under 2.3 eV, HSE06's gap was always wider than the measured one, by 0.35 eV on average.", "Coordinates of k are in the reciprocal axes of the conventional cell."], "caution": "Some of these results are doubtful; see the notes after them.", "values": {"refractive_index_at_long_wavelengths": 2.09, "electronic_permittivity": 4.39, "refractive_index_at_589_nm": 2.2, "refractive_index_at_589_nm_by_polarisation": {"nearly perpendicular to the ab plane": 2.03, "at 4° from a": 2.24, "along b": 2.31}, "birefringence_at_long_wavelengths": 0.183, "birefringence_at_589_nm": 0.279, "abbe_number": null, "onset_of_direct_absorption_at_1_per_μm_eV": 3.1, "onset_above_band_gap_eV": 1.01, "onset_of_direct_absorption_at_10_per_μm_eV": 3.38, "direct_absorption_at_589_nm_per_μm": 0, "efficiency_of_an_ideal_solar_cell_0.5_μm_thick_by_direct_absorption_percent": 2.1}, "structure": {"cell": {"a": 10.129, "b": 3.566, "c": 6.665, "beta": 101.37}, "sites": [["Cs", "2a", 0, 0, 0], ["Ru", "2a", 0.364, 0, 0.4632], ["Ag", "2a", 0.6603, 0, 0.539], ["H", "2a", 0.2001, 0, 0.3855], ["H", "2a", 0.3038, 0, 0.6849], ["H", "2a", 0.3157, 0, 0.2153], ["H", "2a", 0.4893, 0, 0.3397], ["H", "2a", 0.5044, 0, 0.6567], ["H", "2a", 0.888, 0, 0.4418]], "relaxed_in": "r²SCAN", "starting_structure": "a calculated one from the Alexandria database"}, "ground_state": {"method": "r²SCAN", "program": "dft", "energy_above_hull_meV_per_atom": 91, "magnetic_order": "none"}, "notes_on_the_results": {"notes": ["Every transition is moved up by 1.25 eV, which makes the least direct gap 3.10 eV, as in HSE06. The band gap in HSE06 is 2.08 eV, and without phonons nothing is absorbed between the two.", "The transition across r²SCAN's least direct gap, at a point near k = (0, 0.52, 0), is weak: its Kane energy 2|p|²/m is 0.12 eV, as a mean over polarisations. The first transition at that point whose mean Kane energy is 1 eV or more lies 0.31 eV higher.", "Some polarisation reaches 1 per μm at 3.10 eV, and at 3.45 eV all of them do, a spread of 0.35 eV. The first polarisation lies along a and the last at 24° from c, 80° apart.", "Up to 10 eV, the mean ε₂, smoothed by 0.1 eV, has 5 peaks, of which the lowest in energy and the most prominent are 3.2 at 3.5 eV, 5.1 at 5.5 eV, 4.1 at 6.6 eV and 4.1 at 8.4 eV.", "The mean index rises by 0.0976 from 656 to 486 nm, for an Abbe number of 12.3, which doesn't count, since with phonons the crystal would absorb some of that light across its indirect gap.", "Sunlight (AM1.5G) offers 12.8 mA/cm² above the band gap of 2.08 eV, of which a film 500 nm thick on a mirror, with no reflection at its front, absorbs 1.3 by direct transitions. With only the radiative loss of a perfect absorber with that gap, a film's efficiency would be 2.1%. With so indirect a gap a real film also absorbs with a phonon's help, as silicon does, and could be far more efficient.", "The remaining notes are on the crystal's structure and ground state.", "At its size, the gap in r²SCAN is typically 20 to 40% too narrow, by our tests, and can be under half the real one."]}, "run_times": {"this_property": ["HSE06 single point with band energies (9 atoms, 128 k-points, bands at 2 k-points): 20 s on 16 vCPUs (Intel Xeon).", "r²SCAN single point with independent-particle optics (9 atoms, 300 k-points, 57 bands, k·p interpolation between the k-points): 75 s on 4 vCPUs (Intel Xeon).", "r²SCAN single point with independent-particle optics (9 atoms, 300 k-points, 1 k-point for the optics, 19 empty bands): 32 s on 4 vCPUs (Intel Xeon).", "Together these used 12 vCPU-minutes."]}}